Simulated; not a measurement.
{"formula": "CaScSb2", "space_group": "R-3m", "property": "relaxed structure and formation energy", "method": {"name": "r²SCAN+rVV10", "program": "dft"}, "notes": ["A learned potential took the relaxation's first steps, and DFT finished it. No distortion of lower symmetry was looked for, except any that an order of spins or orbitals brings, so the crystal may be unstable against one.", "The values with spin–orbit coupling rest on a further run, with no atom moved. All the others leave it out.", "The hull is built from a list of measured and predicted phases of these elements, in the same method. Most of those were relaxed by a learned potential and then loosely by DFT, which in a few left the potential's cell as it was.", "In our tests the cohesive energies of 22 transition metals missed by 0.4 eV per atom on average, and a compound carries its elements' errors in proportion.", "The states at the Fermi level are averaged over about 0.1 eV.", "The formation energy is relative to fcc Ca, hcp Sc (ferromagnetic in r²SCAN+rVV10, unlike the real metal; the moments lower that metal by about 40 meV per Sc atom) and rhombohedral Sb.", "Our list of phases has no other structure of this formula, so none was compared."], "structure": {"cell": {"a": 4.257, "c": 21.681}, "sites": [["Ca", "3a", 0, 0, 0], ["Sc", "3b", 0, 0, 0.5], ["Sb", "6c", 0, 0, 0.2409]], "relaxed_in": "r²SCAN+rVV10", "before_relaxation": {"source": "a calculated one from the Alexandria database", "space_group": "R-3m", "cell": {"a": 4.236, "c": 22.272}, "sites": [["Ca", "3a", 0, 0, 0], ["Sc", "3b", 0, 0, 0.5], ["Sb", "6c", 0, 0, 0.2411]]}}, "values": {"formation_energy_eV_per_atom": -1.021, "energy_above_hull_meV_per_atom": 89, "cohesive_energy_eV_per_atom": 4.03, "band_gap_eV": 0.0, "states_at_fermi_level_per_eV_per_atom": 0.46, "unenhanced_sommerfeld_coefficient_mJ_per_K2_per_mol_of_atoms": 1.08, "density_g_per_cm3": 4.81, "volume_Å3_per_atom": 28.36, "magnetic_order": "none", "formation_energy_with_spin_orbit_eV_per_atom": -1.028, "band_gap_with_spin_orbit_eV": 0.0, "states_at_fermi_level_with_spin_orbit_per_eV_per_atom": 0.46, "dimensions_of_bonding": 3, "is_polar": false, "nearest_neighbours_Å": {"Sc–Sb": 2.94, "Ca–Sb": 3.17}, "neighbours": {"Ca": "6 Sb at 3.17 Å [octahedron, angles 84 to 96°]", "Sc": "6 Sb at 2.94 Å [octahedron]", "Sb": "3 Sc at 2.94 Å and 3 Ca at 3.17 Å"}, "lowest_mixture_of_other_formulas": [{"formula": "CaSb", "space_group": "P-62m", "share_of_atoms": 0.5, "formation_energy_eV_per_atom": -1.09, "structure_is_by_analogy": true}, {"formula": "ScSb", "space_group": "Fm-3m", "share_of_atoms": 0.5, "formation_energy_eV_per_atom": -1.13, "structure_is_from": "the Materials Project"}], "energy_above_that_mixture_meV_per_atom": 89}, "notes_on_the_results": {"notes": ["No moments survive from a start with parallel spins."], "on_the_method": {"known_error": "On compounds with a large volume per atom in our tests, it missed measured formation enthalpies by 0.06 eV per atom and volumes by 1.7% on average. Its competing phases and elements may have used any of our builds. Put on one zero, their energies agreed within 0.13 meV per atom in nine of ten, but about one magnetic run in fifty ended in another state."}}, "run_times": {"relaxation_and_ground_state": ["The learned potential PET-MAD, first guess at the structure, which DFT may not use (4 atoms): 11 s on 4 vCPUs (AMD EPYC).", "r²SCAN+rVV10 single point, 3 runs (4 atoms): from 6 s (256 k-points, light settings) to 8 s (256 k-points, spin-polarised, light settings) on 4 vCPUs (Intel Xeon), summing to 22 s.", "r²SCAN+rVV10 relaxation (4 atoms, 392 k-points, 6 steps): 16 s on 4 vCPUs (Intel Xeon).", "r²SCAN+rVV10 relaxation (4 atoms, 2,048 k-points, 5 steps): 38 s on 16 vCPUs (Intel Xeon).", "r²SCAN+rVV10 single point with band energies (4 atoms, 500 k-points, bands at 213 k-points): 12 s on 4 vCPUs (Intel Xeon).", "r²SCAN+rVV10 single point with density of states (4 atoms, 1,372 k-points): 20 s on 4 vCPUs (Intel Xeon).", "r²SCAN+rVV10+SOC single point with density of states (4 atoms, 1,372 k-points): 39 s on 16 vCPUs (Intel Xeon).", "Together these used 26 vCPU-minutes."]}}